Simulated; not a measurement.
{"formula": "Hf10Sn7", "space_group": "P-31m", "property": "optical response and colour of a metal", "method": {"name": "r²SCAN", "program": "dft", "known_error": "In our tests on 21 metals, its reflectance near 633 nm missed the measured one by 4 percentage points in the median, but by 19 to 28 in copper, TiN and AuAl₂, and in an earlier test by 38 in VN."}, "notes": ["The spectrum is that of independent particles, without local fields or spin–orbit coupling. The free electrons' damping isn't calculated, but taken as 0.1 eV. The transitions between bands are smeared by 0.1 eV, and their lifetimes, which would smooth peaks and dips, are left out.", "A reflectance is a flat surface's at normal incidence, and the colour is that of its mirror reflection in daylight. They and ε are means over polarisations. The film is free-standing and has that mean ε, and the sunlight is AM1.5G. The sphere is far smaller than the wavelength, and a value for a range is a mean over photon energy.", "The lowest plasmon is taken as the first energy at which ε₁ rises through zero with an ε₂ under 2, or under 5 if that zero is sharp. The strongest peak of energy loss can lie far higher. Over 8 eV ε₁ often grazes zero, so the plasmon can be many eV wide, and another zero could have counted. Its energy hasn't been tested against measurement."], "structure": {"cell": {"a": 8.554, "c": 5.86}, "sites": [["Hf", "2c", "1/3", "2/3", 0], ["Hf", "2d", "1/3", "2/3", 0.5], ["Hf", "6k", 0.2673, 0, 0.2723], ["Sn", "1a", 0, 0, 0], ["Sn", "6k", 0.3883, 0, 0.7588]], "relaxed_in": "r²SCAN", "starting_structure": "a guess, made by putting other elements into another crystal's structure, and relaxing or resizing it with learned potentials"}, "values": {"unscreened_plasma_energy_of_free_electrons_eV": 2.4, "least_unscreened_plasma_energy_over_polarisations_eV": 1.83, "polarisation_of_plasmon_and_onset": "along c", "lowest_plasmon_eV": 17.02, "interband_onset_eV": null, "reflectance_percent": {"450 nm": 45, "550 nm": 46, "633 nm": 49, "650 nm": 49}, "permittivity_at_633_nm": {"ε1": 3.6, "ε2": 18}, "interband_ε2": {"0.5 eV": 66, "0.75 eV": 30, "1 eV": 26, "1.25 eV": 24, "1.5 eV": 21, "2 eV": 18, "3 eV": 13, "5 eV": 12}, "colour_CIELAB": {"L*": 74, "a*": 2, "b*": 1, "C*": 3}, "sunlight_absorbed_by_an_opaque_piece_percent": 48, "daylight_through_a_10_nm_film_percent": 28, "width_of_hyperbolic_range_eV": 0.0, "absorption_of_a_small_sphere_in_water_um2_per_um3": {"400 to 700 nm": 14, "700 to 1350 nm": 5.6}, "mean_interband_ε2_from_800_to_2500_nm": 30}, "ground_state": {"method": "r²SCAN", "program": "dft", "energy_above_hull_meV_per_atom": 9, "magnetic_order": "none"}, "notes_on_the_results": {"notes": ["The free electrons' plasma energy is 2.40 eV (1.8 across c and 3.2 along c). The plasmon is given for light polarised along c, where the crystal conducts best. That polarisation's ε₁ first rises through zero at 1.01 eV, but with an ε₂ of 21 that is too damped to count as a plasmon. The lowest zero that is sharp, or has little loss, is the plasmon at 17.02 eV.", "For light polarised along c, the ε₂ of the transitions between bands is already over 1 at 0.3 eV, the lowest energy that is looked at, so no onset is given. A clear window, in which it stays under 1 just above the plasmon, is looked for only where the plasmon lies under 5 eV.", "At 633 nm, depending on the polarisation, it reflects 48% across c and 51% along c, a contrast of 3 points.", "The absorption of a small sphere of it in water has no strong, clear peak between 0.5 and 5 eV, but rises to 35 μm² per μm³ by 5 eV. The sphere's plasmon needs ε₁ near −3.5 and a small ε₂.", "From 0.70 eV to 1.01 eV, ε₁ is negative for one polarisation and positive for another, and that is the widest of several such stretches. But to count as hyperbolic it has to be larger in size than ε₂ in both, and no such range is 0.05 eV wide. Within that stretch it comes nearest at 0.92 eV, where ε is 9.0 + 28i across c and −7.6 + 21i along c."]}, "run_times": {"this_property": ["r²SCAN single point with independent-particle optics (17 atoms, 200 k-points, 335 bands, k·p interpolation between the k-points): 7.1 min on 4 vCPUs (Intel Xeon)."]}}